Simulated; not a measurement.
{"series": "ZnO with n Cd on cation sites, in a cell of 48 formula units, as a film at +3% strain", "what_changes": "the number n", "about": "These values are gathered from the members' own records, and the series may have further members that aren't given here. A pair of members is compared in the methods that have both. The methods disagree on it if two put it in opposite orders, each by more than any stated margin, and it's otherwise too close to tell if one is within that margin. Signs are counted likewise. A percentage is null where the mean size is within the margin. Agreement between methods doesn't show that they're right.", "quantities": [{"quantity": "the wurtzite phase's gap, in eV", "methods_and_checks": ["DFT, from structures that the learned potential PET-MAD proposed. Each semilocal functional has its own relaxations, and any other method is a single point on those of r²SCAN+rVV10. A film is a bulk cell, strained from its own composition's stress-free wurtzite phase. The gap counts a defect's level. The nearest checks against measurements follow. The HSE06 gap, against AlScN, AlBN, AlYN and ZnMgO films: 12% off on 13 values (mark 10%); the changes are 39% off; 7 of 8 go the right way. This missed our marks."], "members": [{"member": "n = 0 (Zn48O48)", "r²SCAN+rVV10": 1.23, "r²SCAN": 1.28, "PBEsol": 0.74, "LDA": 0.83, "HSE06": 2.57, "G₀W₀@r²SCAN": 3.07}, {"member": "n = 4 (Zn44Cd4O48)", "r²SCAN+rVV10": 1.07, "r²SCAN": 1.12, "PBEsol": 0.6, "LDA": 0.68, "HSE06": 2.37}, {"member": "n = 12 (Zn36Cd12O48)", "r²SCAN+rVV10": 0.82, "r²SCAN": 0.86, "PBEsol": 0.37, "LDA": 0.42, "HSE06": 2.04}], "agreement": {"margin": 0.03, "all methods": {"on_each_member's_sign": {"agree": 3, "disagree": 0}, "on_each_pair's_order": {"agree": 3, "disagree": 0}}, "r²SCAN against r²SCAN+rVV10": {"on_each_member's_sign": {"agree": 3, "disagree": 0}, "on_each_pair's_order": {"agree": 3, "disagree": 0}, "mean_difference": 0.0467, "mean_absolute_difference_as_percent_of_the_mean_size": 4.5, "mean_absolute_difference_in_changes_between_members_as_percent_of_their_mean_size": 2.4}, "PBEsol against r²SCAN+rVV10": {"on_each_member's_sign": {"agree": 3, "disagree": 0}, "on_each_pair's_order": {"agree": 3, "disagree": 0}, "mean_difference": -0.47, "mean_absolute_difference_as_percent_of_the_mean_size": 45.2, "mean_absolute_difference_in_changes_between_members_as_percent_of_their_mean_size": 9.8}, "LDA against r²SCAN+rVV10": {"on_each_member's_sign": {"agree": 3, "disagree": 0}, "on_each_pair's_order": {"agree": 3, "disagree": 0}, "mean_difference": -0.397, "mean_absolute_difference_as_percent_of_the_mean_size": 38.1, "mean_absolute_difference_in_changes_between_members_as_percent_of_their_mean_size": 2.4}, "HSE06 against r²SCAN+rVV10": {"on_each_member's_sign": {"agree": 3, "disagree": 0}, "on_each_pair's_order": {"agree": 3, "disagree": 0}, "mean_difference": 1.29, "mean_absolute_difference_as_percent_of_the_mean_size": 123.7, "mean_absolute_difference_in_changes_between_members_as_percent_of_their_mean_size": 29.3}}}, {"quantity": "the barrier to uniform reversal by the layered hexagonal structure, in meV per formula unit", "methods_and_checks": ["DFT, from structures that the learned potential PET-MAD proposed. Each semilocal functional has its own relaxations, and any other method is a single point on those of r²SCAN+rVV10. A film is a bulk cell, strained from its own composition's stress-free wurtzite phase. A barrier is its top over the starting state, so it leaves out the larger climb from any lower structure on the way. Barriers have no measured values. The nearest checks against measurements follow, for r²SCAN+rVV10. The steepest slope of a uniform reversal's energy against its polarisation, in stress-free cells, against alloy films' coercive fields: 4.0 times as large on 9 values (mark 50%). This missed our marks. In clamped AlScN it's 6 times. Films switch by nuclei and moving walls. That slope's relative changes, against those of coercive fields: the changes are 39% off; 12 of 14 go the right way. This met our marks."], "members": [{"member": "n = 0 (Zn48O48)", "r²SCAN+rVV10": 108.8, "r²SCAN": 114.9, "PBEsol": 117.4, "LDA": 123.9, "HSE06": 149.5, "RPA@r²SCAN": 128.4}, {"member": "n = 4 (Zn44Cd4O48)", "r²SCAN+rVV10": 105.9, "r²SCAN": 112.0, "PBEsol": 114.7, "LDA": 120.9, "HSE06": 145.5}, {"member": "n = 12 (Zn36Cd12O48)", "r²SCAN+rVV10": 97.9, "r²SCAN": 104.2, "PBEsol": 107.2, "LDA": 112.6, "HSE06": 135.7}], "agreement": {"margin": 2.0, "all methods": {"on_each_member's_sign": {"agree": 3, "disagree": 0}, "on_each_pair's_order": {"agree": 3, "disagree": 0}}, "r²SCAN against r²SCAN+rVV10": {"on_each_member's_sign": {"agree": 3, "disagree": 0}, "on_each_pair's_order": {"agree": 3, "disagree": 0}, "mean_difference": 6.17, "mean_absolute_difference_as_percent_of_the_mean_size": 5.9, "mean_absolute_difference_in_changes_between_members_as_percent_of_their_mean_size": 1.8}, "PBEsol against r²SCAN+rVV10": {"on_each_member's_sign": {"agree": 3, "disagree": 0}, "on_each_pair's_order": {"agree": 3, "disagree": 0}, "mean_difference": 8.9, "mean_absolute_difference_as_percent_of_the_mean_size": 8.5, "mean_absolute_difference_in_changes_between_members_as_percent_of_their_mean_size": 6.4}, "LDA against r²SCAN+rVV10": {"on_each_member's_sign": {"agree": 3, "disagree": 0}, "on_each_pair's_order": {"agree": 3, "disagree": 0}, "mean_difference": 14.9, "mean_absolute_difference_as_percent_of_the_mean_size": 14.3, "mean_absolute_difference_in_changes_between_members_as_percent_of_their_mean_size": 3.7}, "HSE06 against r²SCAN+rVV10": {"on_each_member's_sign": {"agree": 3, "disagree": 0}, "on_each_pair's_order": {"agree": 3, "disagree": 0}, "mean_difference": 39.4, "mean_absolute_difference_as_percent_of_the_mean_size": 37.8, "mean_absolute_difference_in_changes_between_members_as_percent_of_their_mean_size": 26.6}}}, {"quantity": "the barrier on the lowest free path found, in meV per formula unit", "methods_and_checks": ["DFT, from structures that the learned potential PET-MAD proposed. Each semilocal functional has its own relaxations, and any other method is a single point on those of r²SCAN+rVV10. A film is a bulk cell, strained from its own composition's stress-free wurtzite phase. A barrier is its top over the starting state, so it leaves out the larger climb from any lower structure on the way. On a free path the rows of atoms needn't reverse in step, so its barrier depends on the cell's size. The main method is r²SCAN+rVV10. The other methods have only the saddle that is highest in the main one. Barriers have no measured values. The nearest checks against measurements follow, for r²SCAN+rVV10. The steepest slope of a uniform reversal's energy against its polarisation, in stress-free cells, against alloy films' coercive fields: 4.0 times as large on 9 values (mark 50%). This missed our marks. In clamped AlScN it's 6 times. Films switch by nuclei and moving walls. That slope's relative changes, against those of coercive fields: the changes are 39% off; 12 of 14 go the right way. This met our marks."], "members": [{"member": "n = 0 (Zn48O48)", "r²SCAN+rVV10": 51.7, "r²SCAN": 48.4, "PBEsol": 47.1, "LDA": 52.6, "HSE06": 49.0}, {"member": "n = 4 (Zn44Cd4O48)", "r²SCAN+rVV10": 48.0, "r²SCAN": 45.2, "PBEsol": 44.3, "LDA": 49.3, "HSE06": 46.9}, {"member": "n = 12 (Zn36Cd12O48)", "r²SCAN+rVV10": 43.0, "r²SCAN": 40.7, "PBEsol": 40.2, "LDA": 44.7, "HSE06": 43.8}], "agreement": {"margin": 2.0, "all methods": {"on_each_member's_sign": {"agree": 3, "disagree": 0}, "on_each_pair's_order": {"agree": 3, "disagree": 0}}, "r²SCAN against r²SCAN+rVV10": {"on_each_member's_sign": {"agree": 3, "disagree": 0}, "on_each_pair's_order": {"agree": 3, "disagree": 0}, "mean_difference": -2.8, "mean_absolute_difference_as_percent_of_the_mean_size": 5.9, "mean_absolute_difference_in_changes_between_members_as_percent_of_their_mean_size": 11.5}, "PBEsol against r²SCAN+rVV10": {"on_each_member's_sign": {"agree": 3, "disagree": 0}, "on_each_pair's_order": {"agree": 3, "disagree": 0}, "mean_difference": -3.7, "mean_absolute_difference_as_percent_of_the_mean_size": 7.8, "mean_absolute_difference_in_changes_between_members_as_percent_of_their_mean_size": 20.7}, "LDA against r²SCAN+rVV10": {"on_each_member's_sign": {"agree": 3, "disagree": 0}, "on_each_pair's_order": {"agree": 3, "disagree": 0}, "mean_difference": 1.3, "mean_absolute_difference_as_percent_of_the_mean_size": 2.7, "mean_absolute_difference_in_changes_between_members_as_percent_of_their_mean_size": 9.2}, "HSE06 against r²SCAN+rVV10": {"on_each_member's_sign": {"agree": 3, "disagree": 0}, "on_each_pair's_order": {"agree": 3, "disagree": 0}, "mean_difference": -1.0, "mean_absolute_difference_as_percent_of_the_mean_size": 3.2, "mean_absolute_difference_in_changes_between_members_as_percent_of_their_mean_size": 40.2}}}, {"quantity": "the polarisation that reverses by the layered hexagonal structure, in μC/cm²", "methods_and_checks": ["DFT, from structures that the learned potential PET-MAD proposed. Each semilocal functional has its own relaxations, and any other method is a single point on those of r²SCAN+rVV10. A film is a bulk cell, strained from its own composition's stress-free wurtzite phase. The nearest checks against measurements follow, for r²SCAN+rVV10. The polarisation, against the remanent one of AlScN, AlBN, AlYN, AlGdN, GaScN and ZnMgO films: 7% off on 15 values (mark 10%); the changes are 37% off; 6 of 6 go the right way. This met our marks."], "members": [{"member": "n = 0 (Zn48O48)", "r²SCAN+rVV10": 72.1, "r²SCAN": 71.7, "PBEsol": 73.2, "LDA": 75.0}, {"member": "n = 4 (Zn44Cd4O48)", "r²SCAN+rVV10": 69.5, "r²SCAN": 69.8, "PBEsol": 70.9, "LDA": 72.5}, {"member": "n = 12 (Zn36Cd12O48)", "r²SCAN+rVV10": 64.3, "r²SCAN": 64.7, "PBEsol": 66.1, "LDA": 67.6}], "agreement": {"margin": 0.3, "all methods": {"on_each_member's_sign": {"agree": 3, "disagree": 0}, "on_each_pair's_order": {"agree": 3, "disagree": 0}}, "r²SCAN against r²SCAN+rVV10": {"on_each_member's_sign": {"agree": 3, "disagree": 0}, "on_each_pair's_order": {"agree": 3, "disagree": 0}, "mean_difference": 0.1, "mean_absolute_difference_as_percent_of_the_mean_size": 0.5, "mean_absolute_difference_in_changes_between_members_as_percent_of_their_mean_size": 10.3}, "PBEsol against r²SCAN+rVV10": {"on_each_member's_sign": {"agree": 3, "disagree": 0}, "on_each_pair's_order": {"agree": 3, "disagree": 0}, "mean_difference": 1.43, "mean_absolute_difference_as_percent_of_the_mean_size": 2.1, "mean_absolute_difference_in_changes_between_members_as_percent_of_their_mean_size": 9.0}, "LDA against r²SCAN+rVV10": {"on_each_member's_sign": {"agree": 3, "disagree": 0}, "on_each_pair's_order": {"agree": 3, "disagree": 0}, "mean_difference": 3.07, "mean_absolute_difference_as_percent_of_the_mean_size": 4.5, "mean_absolute_difference_in_changes_between_members_as_percent_of_their_mean_size": 5.1}}}]}